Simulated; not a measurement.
{"formula": "BaCuPaS4", "space_group": "P2_1/m", "property": "refractive index and optical absorption", "method": {"name": "r²SCAN by independent particles, moved to HSE06's gap, without excitons, local fields, phonons or spin–orbit coupling", "program": "dft", "known_error": "In our tests on 54 crystals with direct gaps over 1.2 eV, it missed the refractive index measured below the gap by 3% on average, while Abbe numbers were about a quarter too high, and absorption near the edge was often only half the measured."}, "notes": ["If p, d or f levels of Pa form a band edge, spin–orbit coupling mixes them, which can brighten a weak or forbidden transition, though not one that parity forbids, and can shrink the spread between polarisations. r²SCAN misplaces the f levels of Pa, so the transitions from or to them are unreliable.", "The onsets share the error of HSE06's gap. In our three tests on gaps that end in an empty f level, HSE06 without spin–orbit coupling lay 0 to 1.1 eV above the measured optical gap.", "Coordinates of k are in the reciprocal axes of the conventional cell.", "The remaining notes are on the crystal's structure and ground state.", "Few compounds of Pa have been made, so a missing competing phase is likelier than usual.", "r²SCAN puts Cu's and Ag's filled d levels too high, so such a compound's gap is typically 0.6 to 1.1 eV too narrow, and can close.", "With spin–orbit coupling a gap in r²SCAN is usually too narrow, so it needn't be nearer the real one than the gap without."], "caution": "Some of these results are doubtful; see the notes after them.", "values": {"refractive_index_at_long_wavelengths": 2.92, "electronic_permittivity": 8.54, "refractive_index_at_589_nm": 3.16, "refractive_index_at_589_nm_by_polarisation": {"along b": 2.98, "at 42° from c": 3.15, "at 23° from a": 3.53}, "birefringence_at_long_wavelengths": 0.344, "birefringence_at_589_nm": 0.558, "abbe_number": null, "onset_of_direct_absorption_at_1_per_μm_eV": 1.6, "onset_above_band_gap_eV": 0.09, "onset_of_direct_absorption_at_10_per_μm_eV": 1.74, "direct_absorption_at_589_nm_per_μm": 20, "efficiency_of_an_ideal_solar_cell_0.5_μm_thick_by_direct_absorption_percent": 28.7}, "structure": {"cell": {"a": 6.252, "b": 6.472, "c": 8.526, "beta": 109.34}, "sites": [["Ba", "2e", 0.2457, 0.25, 0.0565], ["Cu", "2e", 0.7782, 0.25, 0.6736], ["Pa", "2e", 0.2347, 0.25, 0.5582], ["S", "2e", 0.5411, 0.25, 0.4122], ["S", "2e", 0.5802, 0.25, 0.8516], ["S", "4f", 0.0296, 0.5142, 0.709]], "relaxed_in": "r²SCAN", "starting_structure": "a calculated one from the Alexandria database"}, "ground_state": {"method": "r²SCAN", "program": "dft", "energy_above_hull_meV_per_atom": 0, "magnetic_order": "none"}, "notes_on_the_results": {"notes": ["Every transition is moved up by 0.68 eV, which makes the least direct gap 1.56 eV, as in HSE06. The band gap in HSE06 is 1.51 eV, and without phonons nothing is absorbed between the two.", "The transition across r²SCAN's least direct gap, at a point near k = (0.32, 0, −0.48), is weak: its Kane energy 2|p|²/m is 0.02 eV, as a mean over polarisations. No transition at that point up to 3.0 eV higher has a mean Kane energy of 1 eV.", "Some polarisation reaches 1 per μm at 1.58 eV, and at 1.92 eV all of them do, a spread of 0.35 eV. The first polarisation lies along b and the last nearly perpendicular to the ab plane, 90° apart.", "Up to 9 eV, the mean ε₂, smoothed by 0.1 eV, has peaks of 6.7 at 2.0 eV, 7.0 at 3.0 eV and 7.2 at 7.4 eV.", "Light of 589 nm lies above the direct gap, so the index there is the real part of a complex one, which we haven't tested and which can change fast with the wavelength. The mean index doesn't rise from 656 nm to 486, where it is 3.46 and 3.06, so it has no Abbe number.", "Sunlight (AM1.5G) offers 28.8 mA/cm² above the band gap of 1.51 eV, of which a film 500 nm thick on a mirror, with no reflection at its front, absorbs 25.9 by direct transitions. With only the radiative loss of a perfect absorber with that gap, a film's efficiency would be 28.7%.", "Spin–orbit coupling, which is left out, narrows the least direct gap by 0.16 eV, and may move the onsets by as much."]}, "run_times": {"this_property": ["HSE06 single point with band energies (14 atoms, 54 k-points, bands at 8 k-points): 7.4 min on 16 vCPUs (Intel Xeon).", "r²SCAN single point with independent-particle optics (14 atoms, 96 k-points, 48-point k-mesh for the optics, 161 bands, k·p interpolation between the k-points): 1.9 min on 4 vCPUs (Intel Xeon).", "r²SCAN single point with independent-particle optics (14 atoms, 96 k-points, 1 k-point for the optics, 55 empty bands): 71 s on 4 vCPUs (Intel Xeon).", "Together these used 2.2 vCPU-hours."]}}